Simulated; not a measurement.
{"formula": "Cs2GeF4", "space_group": "P2_1/m", "property": "effective masses", "method": {"name": "r²SCAN without spin–orbit coupling or phonons, as the bare bands' conductivity masses, averaged over each edge's carriers at 300 K", "program": "The DFT code and BoltzTraP2 26.3.1", "known_error": "We have no test on bands as narrow as its holes', whose masses depend strongly on the functional, and whose real carriers often hop as small polarons, while in our tests the electrons' masses of 12 semiconductors were 8% off HSE06's."}, "notes": ["A carrier's mass is the harmonic mean over directions.", "The distance to the next band is the least at one k-point, among the states within 0.1 eV of the edge.", "Coordinates of k are in the reciprocal axes of the conventional cell.", "The remaining notes are on the crystal's structure and ground state.", "The gap of a halide in r²SCAN is typically 25 to 35% too narrow, by our tests."], "caution": "The crystal's structure or ground state is in some doubt; see the notes after the results.", "structure": {"cell": {"a": 7.852, "b": 5.59, "c": 10.113, "beta": 109.06}, "sites": [["Cs", "2e", 0.2093, 0.25, 0.0896], ["Cs", "2e", 0.7805, 0.25, 0.5729], ["Ge", "2e", 0.3785, 0.25, 0.7421], ["F", "2e", 0.1794, 0.25, 0.5827], ["F", "2e", 0.8798, 0.25, 0.8674], ["F", "4f", 0.4853, 0.0152, 0.6726]], "relaxed_in": "r²SCAN", "starting_structure": "a calculated one from the Alexandria database"}, "values": {"electron_mass_mₑ": 2.0, "electron_masses_by_direction_mₑ": {"along b": 0.98, "at 13° from the normal to the bc plane": 3.0, "at 13° from c": 8.1}, "electron_density_of_states_mass_mₑ": 4.0, "effective_density_of_conduction_states_at_300_K_per_cm3": 2e+20, "conduction_bottom_at": "near k = (0.03, 0.46, 0.47)", "distance_to_the_next_conduction_band_eV": 0.0, "hole_mass_mₑ": 13, "hole_masses_by_direction_mₑ": {"at 16° from [10−1]": 9.0, "along b": 15, "along [101]": 17}, "hole_density_of_states_mass_mₑ": 14, "effective_density_of_valence_states_at_300_K_per_cm3": 1.3e+21, "valence_top_at": "near k = (0.49, 0.25, 0.01)", "distance_to_the_next_valence_band_eV": 0.0}, "ground_state": {"method": "r²SCAN", "program": "dft", "energy_above_hull_meV_per_atom": 102, "magnetic_order": "none"}, "notes_on_the_results": {"notes": ["The remaining notes are on the crystal's structure and ground state.", "The crystal's relaxation moved far from the starting structure."]}, "run_times": {"this_property": ["r²SCAN single point with band energies, 6 runs (14 atoms, 24 k-points): from 8 s (bands at 39 k-points) to 32 s (bands at 254 k-points) on 16 vCPUs (Intel Xeon), summing to 2.3 min.", "r²SCAN single point with band energies (14 atoms, 24 k-points, bands at 2 k-points): 12 s on 4 vCPUs (Intel Xeon).", "BoltzTraP2, band interpolation and Boltzmann transport (14 atoms, 10 bands, 772 irreducible k-points): 20 s on 4 vCPUs (Intel Xeon).", "Together these used 39 vCPU-minutes."]}}